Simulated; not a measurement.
{"formula": "La3SbAsN", "space_group": "P2_1/m", "property": "band gap", "method": {"name": "HSE06, without phonons or spin–orbit coupling", "program": "dft", "known_error": "In our tests HSE06 gave no result for about one crystal in 500."}, "caution": "The crystal's structure or ground state is in some doubt; see the notes after the results.", "structure": {"cell": {"a": 9.137, "b": 4.368, "c": 9.599, "beta": 101.66}, "sites": [["La", "2e", 0.0781, 0.25, 0.3401], ["La", "2e", 0.3393, 0.25, 0.9833], ["La", "2e", 0.6041, 0.25, 0.3369], ["Sb", "2e", 0.6834, 0.25, 0.7225], ["As", "2e", 0.153, 0.25, 0.6534], ["N", "2e", 0.5862, 0.25, 0.1014]], "relaxed_in": "r²SCAN+rVV10", "starting_structure": "a calculated one from the Alexandria database"}, "values": {"band_gap_eV": null}, "ground_state": {"method": "r²SCAN+rVV10", "program": "dft", "energy_above_hull_meV_per_atom": 114, "band_gap_eV": 0.09, "band_gap_with_spin_orbit_eV": 0.07, "magnetic_order": "none"}, "notes_on_the_results": {"notes": ["HSE06 gave no result. It could not be settled whether the bands cross in HSE06.", "The remaining notes are on the crystal's structure and ground state.", "In r²SCAN+rVV10, a gap as narrow as this crystal's is often half the real one, or less."]}, "run_times": {"this_property": ["HSE06 single point with band energies, 41 runs (12 atoms, 48 k-points): from 22 s (bands at 7 k-points) to 33 s (bands at 11 k-points) on 32 vCPUs (AMD EPYC), summing to 18 min."]}}